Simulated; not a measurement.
{"formula": "BaCu3O4", "space_group": "Cmmm", "property": "shifts of the vibrations at Γ with pressure", "method": {"name": "harmonic modes at Γ, from force constants by displacements in r²SCAN, in cells with 2% less and more volume, with the shape and atoms relaxed, in the same magnetic order", "program": "The DFT code, with our own scripts for the modes and their slopes", "known_error": "We haven't tested a magnet's slopes against measurement, but in 14 insulators without moments, half of 62 measured slopes, all under 10 cm⁻¹ per GPa, were met within 0.4."}, "notes": ["A Grüneisen parameter is −d ln ν/d ln V, and a slope is that times the frequency over the bulk modulus, both at zero pressure and 0 K.", "In our tests, two codes' Grüneisen parameters differed by up to 0.15 for lines above 170 cm⁻¹, and mostly by up to 0.4 for those from 90 to 150, and none under 90 was compared. For a line near 90 cm⁻¹ that pressure softens fast, they were −5.9 and −4.4.", "Polar modes are taken at their transverse frequencies.", "The remaining notes are on the crystal's structure and ground state.", "r²SCAN can choose the wrong magnetic order, or give one to a crystal that really has none."], "caution": "The crystal's structure or ground state is in some doubt; see the notes after the results.", "structure": {"cell": {"a": 5.508, "b": 10.974, "c": 3.955}, "sites": [["Ba", "2a", 0, 0, 0], ["Cu", "2c", 0.5, 0, 0.5], ["Cu", "4j", 0, 0.2472, 0.5], ["O", "8q", 0.2425, 0.3721, 0.5]], "relaxed_in": "r²SCAN", "starting_structure": "a calculated one from the Materials Project"}, "values": {"highest_mode_slope_cm-1_per_GPa": 4.5, "highest_mode_gruneisen_parameter": 0.49, "least_gruneisen_parameter_of_modes_from_50_cm-1": -0.3, "modes": [{"frequency_cm-1": 111, "symmetry": "B3u", "allowed_in": "infrared", "gruneisen_parameter": 2.5, "slope_cm-1_per_GPa": 4.3, "kinetic_energy_and_motion": "Ba 62%, Cu 29%"}, {"frequency_cm-1": 114, "symmetry": "B1u", "allowed_in": "infrared", "gruneisen_parameter": 3.3, "slope_cm-1_per_GPa": 5.9, "kinetic_energy_and_motion": "Ba 64%, Cu 30%"}, {"frequency_cm-1": 116, "symmetry": "B2u", "allowed_in": "infrared", "gruneisen_parameter": 2.1, "slope_cm-1_per_GPa": 3.9, "kinetic_energy_and_motion": "Ba 64%, Cu 28%"}, {"frequency_cm-1": 129, "symmetry": "Au", "allowed_in": "neither Raman nor infrared", "gruneisen_parameter": 2.2, "slope_cm-1_per_GPa": 4.4, "kinetic_energy_and_motion": "O 100%"}, {"frequency_cm-1": 130, "symmetry": "B3g", "allowed_in": "Raman", "gruneisen_parameter": 0.2, "slope_cm-1_per_GPa": 0.4, "kinetic_energy_and_motion": "Cu 85%, O 15%"}, {"frequency_cm-1": 148, "symmetry": "B3g", "allowed_in": "Raman", "gruneisen_parameter": 1.3, "slope_cm-1_per_GPa": 2.9, "kinetic_energy_and_motion": "O 85%, Cu 15%"}, {"frequency_cm-1": 153, "symmetry": "B1u", "allowed_in": "infrared", "gruneisen_parameter": -0.3, "slope_cm-1_per_GPa": -0.7, "kinetic_energy_and_motion": "Cu 99%"}, {"frequency_cm-1": 179, "symmetry": "B2g", "allowed_in": "Raman", "gruneisen_parameter": 1.33, "slope_cm-1_per_GPa": 3.7, "kinetic_energy_and_motion": "O 100%"}, {"frequency_cm-1": 234, "symmetry": "Ag", "allowed_in": "Raman", "gruneisen_parameter": 0.5, "slope_cm-1_per_GPa": 1.8, "kinetic_energy_and_motion": "Cu 91%"}, {"frequency_cm-1": 245, "symmetry": "B3u", "allowed_in": "infrared", "gruneisen_parameter": 0.49, "slope_cm-1_per_GPa": 1.9, "kinetic_energy_and_motion": "Cu 89%"}, {"frequency_cm-1": 268, "symmetry": "B1u", "allowed_in": "infrared", "gruneisen_parameter": 0.19, "slope_cm-1_per_GPa": 0.8, "kinetic_energy_and_motion": "O 77%, Cu 22%"}, {"frequency_cm-1": 292, "symmetry": "B1g", "allowed_in": "Raman", "gruneisen_parameter": 0.54, "slope_cm-1_per_GPa": 2.5, "kinetic_energy_and_motion": "Cu 71%, O 29%"}, {"frequency_cm-1": 303, "symmetry": "B2u", "allowed_in": "infrared", "gruneisen_parameter": 0.51, "slope_cm-1_per_GPa": 2.4, "kinetic_energy_and_motion": "Cu 90%"}, {"frequency_cm-1": 382, "symmetry": "B1g", "allowed_in": "Raman", "gruneisen_parameter": 0.99, "slope_cm-1_per_GPa": 5.9, "kinetic_energy_and_motion": "O 90%; stretches Cu–O"}, {"frequency_cm-1": 424, "symmetry": "B3u", "allowed_in": "infrared", "gruneisen_parameter": 0.87, "slope_cm-1_per_GPa": 5.8, "kinetic_energy_and_motion": "O 90%; stretches Cu–O"}, {"frequency_cm-1": 497, "symmetry": "B2u", "allowed_in": "infrared", "gruneisen_parameter": 0.75, "slope_cm-1_per_GPa": 5.8, "kinetic_energy_and_motion": "O 75%, Cu 25%; stretches Cu–O"}, {"frequency_cm-1": 504, "symmetry": "B1g", "allowed_in": "Raman", "gruneisen_parameter": 0.75, "slope_cm-1_per_GPa": 5.9, "kinetic_energy_and_motion": "O 82%, Cu 18%; stretches Cu–O"}, {"frequency_cm-1": 526, "symmetry": "B3u", "allowed_in": "infrared", "gruneisen_parameter": 0.65, "slope_cm-1_per_GPa": 5.4, "kinetic_energy_and_motion": "O 77%, Cu 23%; stretches Cu–O"}, {"frequency_cm-1": 556, "symmetry": "Ag", "allowed_in": "Raman", "gruneisen_parameter": 0.73, "slope_cm-1_per_GPa": 6.4, "kinetic_energy_and_motion": "O 96%; stretches Cu–O"}, {"frequency_cm-1": 582, "symmetry": "B2u", "allowed_in": "infrared", "gruneisen_parameter": 0.5, "slope_cm-1_per_GPa": 4.6, "kinetic_energy_and_motion": "O 92%; stretches Cu–O"}, {"frequency_cm-1": 593, "symmetry": "Ag", "allowed_in": "Raman", "gruneisen_parameter": 0.49, "slope_cm-1_per_GPa": 4.5, "kinetic_energy_and_motion": "O 95%; stretches Cu–O"}], "bulk_modulus_GPa": 64, "percent_change_of_axes_for_1_percent_of_volume": {"a": 0.09, "b": 0.09, "c": 0.82}}, "ground_state": {"method": "r²SCAN", "program": "dft", "energy_above_hull_meV_per_atom": 11, "magnetic_order": "antiferromagnetic"}, "notes_on_the_results": {"notes": ["A separate calculation of its harmonic spectrum, by frozen waves, found no imaginary mode at its own wavevectors.", "The remaining notes are on the crystal's structure and ground state.", "Learned potentials relaxed some other structures of this formula and put them higher, and DFT didn't calculate them, so one may still be lower.", "Without a U, the gap in r²SCAN of a compound with moments on an open d shell can be several times too narrow."]}, "run_times": {"this_property": ["r²SCAN relaxation in a fixed cell, 6 runs (16 atoms, 180 k-points, spin-polarised): from 13 s (1 step) to 36 s (3 steps) on 16 vCPUs (AMD EPYC), summing to 2.3 min.", "r²SCAN finite-difference Γ-point phonons with their ground state, 3 runs (16 atoms, 96 k-points, spin-polarised): 12 min each on 16 vCPUs (AMD EPYC), summing to 35 min.", "Together these used 10 vCPU-hours."]}}